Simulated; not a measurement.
{"formula": "Ca16PdAl12", "space_group": "Cm", "property": "relaxed structure and formation energy", "method": {"name": "r²SCAN", "program": "dft", "known_error": "On alloys and other crystals with few anions or none in our tests, it missed measured formation enthalpies by 0.05 eV per atom and volumes by 1.5% on average. Its competing phases and elements may have used any of our builds. Put on one zero, their energies agreed within 0.13 meV per atom in nine of ten, but about one magnetic run in fifty ended in another state."}, "notes": ["A learned potential took the relaxation's first steps, and DFT finished it. No distortion of lower symmetry was looked for, except any that an order of spins or orbitals brings, so the crystal may be unstable against one.", "The hull is built from a list of measured and predicted phases of these elements, in the same method. Most of those were relaxed by a learned potential and then loosely by DFT, which in a few left the potential's cell as it was.", "In our tests the cohesive energies of 22 transition metals missed by 0.4 eV per atom on average, and a compound carries its elements' errors in proportion.", "The states at the Fermi level are averaged over about 0.1 eV.", "A label such as Ca1 counts that element's sites, in the structure's order.", "The formation energy is relative to fcc Ca, fcc Pd (ferromagnetic in r²SCAN, unlike the real metal; the moments lower that metal by about 10 meV per Pd atom) and fcc Al.", "Our list of phases has no other structure of this formula, so none was compared.", "r²SCAN can give a metal moments that are too large, or that the real one lacks, and can choose the wrong order."], "caution": "Some of these results are doubtful; see the notes after them.", "structure": {"cell": {"a": 11.679, "b": 15.108, "c": 9.983, "beta": 116.41}, "sites": [["Ca", "2a", 0, 0, 0], ["Ca", "2a", 0.0394, 0, 0.6554], ["Ca", "2a", 0.283, 0, 0.2871], ["Ca", "2a", 0.6312, 0, 0.384], ["Ca", "4b", 0.0244, 0.3845, 0.995], ["Ca", "4b", 0.209, 0.1909, 0.6556], ["Ca", "4b", 0.3066, 0.3097, 0.9917], ["Ca", "4b", 0.3237, 0.3313, 0.4134], ["Ca", "4b", 0.4796, 0.1996, 0.2873], ["Ca", "4b", 0.4905, 0.1162, 0.6314], ["Pd", "2a", 0.2305, 0, 0.5418], ["Al", "2a", 0.7012, 0, 0.8773], ["Al", "2a", 0.8161, 0, 0.1891], ["Al", "4b", 0.0084, 0.1929, 0.8198], ["Al", "4b", 0.0495, 0.0921, 0.3281], ["Al", "4b", 0.1411, 0.1892, 0.1426], ["Al", "4b", 0.2401, 0.0968, 0.9792], ["Al", "4b", 0.2889, 0.4078, 0.6968]], "relaxed_in": "r²SCAN", "before_relaxation": {"source": "a calculated one from the Alexandria database", "space_group": "Cm", "cell": {"a": 11.677, "b": 15.168, "c": 9.999, "beta": 116.77}, "sites": [["Ca", "2a", 0, 0, 0], ["Ca", "2a", 0.0393, 0, 0.6568], ["Ca", "2a", 0.2852, 0, 0.285], ["Ca", "2a", 0.6315, 0, 0.3807], ["Ca", "4b", 0.0235, 0.3842, 0.992], ["Ca", "4b", 0.2099, 0.1923, 0.6562], ["Ca", "4b", 0.3076, 0.3103, 0.9924], ["Ca", "4b", 0.328, 0.331, 0.4171], ["Ca", "4b", 0.4835, 0.1996, 0.2899], ["Ca", "4b", 0.4896, 0.1171, 0.6291], ["Pd", "2a", 0.2356, 0, 0.5461], ["Al", "2a", 0.7, 0, 0.877], ["Al", "2a", 0.8171, 0, 0.1914], ["Al", "4b", 0.0082, 0.1939, 0.8185], ["Al", "4b", 0.0529, 0.0929, 0.3301], ["Al", "4b", 0.1426, 0.1907, 0.1448], ["Al", "4b", 0.2416, 0.0974, 0.9789], ["Al", "4b", 0.2876, 0.4078, 0.6949]]}}, "values": {"formation_energy_eV_per_atom": -0.211, "energy_above_hull_meV_per_atom": 103, "cohesive_energy_eV_per_atom": 2.99, "band_gap_eV": 0.0, "states_at_fermi_level_per_eV_per_atom": 0.42, "unenhanced_sommerfeld_coefficient_mJ_per_K2_per_mol_of_atoms": 0.98, "density_g_per_cm3": 2.26, "volume_Å3_per_atom": 27.2, "magnetic_order": "ferromagnetic", "kind_of_order_is_decided_in_this_method": false, "net_moment_μB_per_formula_unit": 0.59, "dimensions_of_bonding": 3, "is_polar": true, "nearest_neighbours_Å": {"Pd–Al": 2.64, "Al–Al": 2.76, "Ca–Pd": 2.87, "Ca–Al": 3.13, "Ca–Ca": 3.2}, "neighbours": {"Ca1": "12 Al at 3.14 to 3.45 Å and 4 Ca (1 at 3.27, 2 at 3.63 and 1 at 3.67 Å)", "Ca2": "1 Pd at 2.92 Å, 8 Al at 3.37 to 3.60 Å and 5 Ca (2 at 3.50, 2 at 3.64 and 1 at 3.67 Å)", "Ca3": "1 Pd at 2.87 Å, 6 Al (2 at 3.24, 2 at 3.25 and 2 at 3.30 Å) and 6 Ca at 3.27 to 3.79 Å", "Ca4": "3 Al (2 at 3.16 and 1 at 3.49 Å) and 9 Ca at 3.32 to 3.94 Å", "Ca5": "5 Al at 3.26 to 3.54 Å and 7 Ca at 3.43 to 3.92 Å", "Ca6": "1 Pd at 3.15 Å, 5 Al at 3.31 to 3.59 Å and 8 Ca at 3.50 to 4.07 Å", "Ca7": "9 Al at 3.14 to 3.61 Å and 5 Ca at 3.20 to 3.87 Å", "Ca8": "5 Al at 3.25 to 3.67 Å and 9 Ca at 3.30 to 4.16 Å", "Ca9": "8 Ca at 3.20 to 3.83 Å and 4 Al at 3.23 to 3.56 Å", "Ca10": "3 Al (1 at 3.13, 1 at 3.27 and 1 at 3.40 Å), 1 Pd at 3.27 Å and 9 Ca at 3.47 to 4.00 Å", "Pd": "2 Al at 2.64 Å and 6 Ca at 2.87 to 3.27 Å", "Al1 and Al7": "3 Al at 2.76 to 2.81 Å and 7 Ca at 3.13 to 3.43 Å", "Al2": "3 Al (1 at 2.79 and 2 at 2.82 Å) and 8 Ca at 3.37 to 3.54 Å", "Al3": "3 Al (1 at 2.76, 1 at 2.85 and 1 at 2.89 Å) and 9 Ca at 3.34 to 3.67 Å [icosahedron]", "Al4": "1 Pd at 2.64 Å, 3 Al (1 at 2.78, 1 at 2.82 and 1 at 2.91 Å) and 7 Ca at 3.23 to 3.61 Å", "Al5": "3 Al (1 at 2.76, 1 at 2.89 and 1 at 2.91 Å) and 8 Ca at 3.29 to 3.56 Å", "Al6": "3 Al (1 at 2.76, 1 at 2.85 and 1 at 2.93 Å) and 7 Ca at 3.24 to 3.47 Å"}, "lowest_mixture_of_other_formulas": [{"formula": "Ca8Al3", "space_group": "P-1", "share_of_atoms": 0.461, "formation_energy_eV_per_atom": -0.185, "structure_is_from": "the Materials Project"}, {"formula": "Ca4Al5", "space_group": "P6_3/mmc", "share_of_atoms": 0.333, "formation_energy_eV_per_atom": -0.315, "structure_is_by_analogy": true}, {"formula": "Ca2PdAl3", "space_group": "P6_3/mmc", "share_of_atoms": 0.207, "formation_energy_eV_per_atom": -0.598, "structure_is_from": "Alexandria"}], "energy_above_that_mixture_meV_per_atom": 103}, "notes_on_the_results": {"notes": ["The magnetic order is undecided, since no order with opposed spins was tried."]}, "run_times": {"relaxation_and_ground_state": ["The learned potential PET-MAD, first guess at the structure, which DFT may not use (29 atoms): 19 s on 4 vCPUs (AMD EPYC).", "r²SCAN single point, 6 runs (29 atoms): from 22 s (45 k-points, light settings) to 4.2 min (144 k-points, spin-polarised) on 16 vCPUs (Intel Xeon), summing to 10 min.", "r²SCAN relaxation, 2 runs (29 atoms, 48 k-points, 5 steps): 62 s and 6.3 min (spin-polarised) on 16 vCPUs (Intel Xeon).", "r²SCAN single point with band energies (29 atoms, 144 k-points, bands at 112 k-points, spin-polarised): 6.7 min on 16 vCPUs (Intel Xeon).", "Together these used 6.4 vCPU-hours."]}}